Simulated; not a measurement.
{"formula": "Bi2Te2Se", "space_group": "R-3m", "property": "point defect", "of": {"defect": "Se on Bi's site"}, "method": {"name": "DD-RSH-CAM supercell at one k-point, with the atoms held where r²SCAN+rVV10 left them after a search in PBEsol, and corrected for its size", "program": "VASP 6.6.1, with our DFT code for the band gap and the permittivities, our DFT code for the step to the valence-band top, and pydefect 0.10.1 for the correction", "known_error": "This sort of defect wasn't checked systematically, but donors' levels deeper than 0.1 eV were 0.4 eV from measured ones on average, and anion vacancies' 0.2 eV. Any check of this hybrid's levels against measurement, here or in the notes, used r²SCAN's step from the supercell's highest filled level to the valence-band top. None was repeated with the hybrid's own step, which is used here. That step is calculated in our DFT code, and is taken to be the same in VASP."}, "notes": ["Charges from +1 to −1 were calculated, in a supercell of 50 atoms whose images lie 11.4 Å apart. There, at one mean-value k-point, away from Γ, VASP relaxed ten defect structures with PBEsol, and then, with r²SCAN+rVV10, the best at each charge that the defect held. A relaxation stops, often at its first step in the second functional, once it is predicted to gain under 4 meV more in the first or 8 meV in the second, and that gain is counted. One that runs out of steps may have up to 50 meV left. The size correction (after Kumagai and Oba) uses a static permittivity of 18 to 83 by axis.", "The remaining notes are on the crystal's structure and ground state.", "The ground state's two gaps alone don't show whether spin–orbit coupling has inverted the bands.", "Without spin–orbit coupling, the gap in r²SCAN+rVV10 of a compound of Pb, Bi or Po can be far wider than the real one, as it is in PbTe and Bi₂Te₃.", "With spin–orbit coupling a gap in r²SCAN+rVV10 is usually too narrow, unless the bands are inverted, so it needn't be nearer the real one than the gap without."], "caution": "Some of these results are doubtful; see the notes after them.", "values": {"host_band_gap_eV": 0.58, "stable_charges": [1, 0, -1], "transition_levels": [{"charges": "+1/0", "above_valence_band_eV": 0.18, "below_conduction_band_eV": 0.4}, {"charges": "0/-1", "above_valence_band_eV": 0.38, "below_conduction_band_eV": 0.2}]}, "structure": {"cell": {"a": 4.303, "c": 30.935}, "sites": [["Bi", "6c", 0, 0, 0.3931], ["Te", "6c", 0, 0, 0.2168], ["Se", "3a", 0, 0, 0]], "relaxed_in": "r²SCAN+rVV10", "starting_structure": "a calculated one from the Materials Project"}, "ground_state": {"method": "r²SCAN+rVV10", "program": "our DFT code", "energy_above_hull_meV_per_atom": 0, "magnetic_order": "none"}, "notes_on_the_results": {"notes": ["VASP then ran DD-RSH-CAM on four of the defect's structures and on the perfect cell, with the atoms held. Those are the states that were stable in r²SCAN or might become so, and the hybrid hasn't tested any other charge. The valence-band top is the perfect cell's highest level, moved by DD-RSH-CAM's own step from its k-point to the true top, and the gap of 0.6 eV is DD-RSH-CAM's by our DFT code. These values leave out spin–orbit coupling, which narrows the ground state's gap by 0.31 eV. The step from the perfect cell's highest filled level to the valence-band top is 0.24 eV, by two DD-RSH-CAM runs in our DFT code on r²SCAN+rVV10's structures: the perfect supercell at its one k-point, and the crystal's own cell on a k-mesh. Having only one k-point shifts that level, usually downwards through the exact exchange, and counting the step from it cancels that error. DD-RSH-CAM's share of exact exchange falls from 100% at short range to 5% at long range, which is the inverse of the crystal's electronic permittivity, and is half way between at 0.4 Å.", "As the Fermi level rises through the gap, the defect's charge goes from +1 to 0, then −1. (+1/0) lies 0.18 eV above the valence-band top and 0.40 eV below the conduction-band bottom. (0/−1) lies 0.38 eV above the valence-band top and 0.20 eV below the conduction-band bottom.", "Counting from the valence-band top, the study from r²SCAN+rVV10's energies, in HSE06's gap of 0.7 eV, has (+1/0) at 0.29 eV; (0/−1) at 0.48 eV. That puts (+1/0) 0.42 eV and (0/−1) 0.22 eV below HSE06's conduction-band bottom.", "At a charge of +1, it has 3 Te at 2.73 to 2.77 Å and 3 Se at 3.06 to 3.09 Å, where Bi had 3 Te at 3.04 Å and 3 Se at 3.10 Å. At a charge of 0, with one unpaired electron and 72% of the atoms' spin on one Te and one Se, it has 3 Te at 2.62 to 3.14 Å, where Bi had 3 Te at 3.04 Å and 3 Se at 3.10 Å, and lies 0.4 Å off the site. At a charge of −1, it has 2 Te at 2.61 Å and 3 Se at 3.27 Å, where Bi had 3 Te at 3.04 Å and 3 Se at 3.10 Å, and lies 0.3 Å off the site.", "Places off the site weren't searched at a charge of +1, and so small an ion may lie lower at one. Only the nearest neighbours are listed, so longer bonds may be left out.", "The charge 0 is stable by only 0.10 eV, which is within this method's error, so it may not be stable at all."]}, "run_times": {"this_property": ["Our DFT code, r²SCAN DFPT permittivity and Born charges with their ground state (5 atoms, 338 k-points, further k-points of its own for the field's response): 45 s on 16 vCPUs (AMD EPYC).", "Our DFT code, RPA@r²SCAN dielectric matrix at one q-point with its ground state (5 atoms, 4 k-points, 690 empty bands, 150 eV screening cutoff): 8 s on 16 vCPUs (AMD EPYC).", "Our DFT code, DD-RSH-CAM single point (5 atoms, 100 k-points): 11 min on 16 vCPUs (AMD EPYC).", "Our DFT code, DD-RSH-CAM's screened stand-in single point with band energies (5 atoms, 100 k-points, bands at 3 k-points): 10 min on 16 vCPUs (AMD EPYC).", "Our DFT code, r²SCAN single point, 2 runs (5 atoms): 3 s (64 k-points) and 4 s (338 k-points) on 4 vCPUs (AMD EPYC).", "Our DFT code, r²SCAN single point with band energies, 3 runs (5 atoms): from 6 s (147 k-points, bands at 3 k-points) to 7 s (147 k-points, bands at 88 k-points) on 4 vCPUs (AMD EPYC), summing to 19 s.", "Our DFT code, HSE06 single point with band energies (5 atoms, 100 k-points, bands at 4 k-points): 6.5 min on 16 vCPUs (AMD EPYC).", "Our DFT code, r²SCAN DFPT Γ-point phonons, permittivity and Born charges with their ground state (5 atoms, 338 k-points, further k-points of its own for the field's response): 79 s on 16 vCPUs (AMD EPYC).", "pydefect, finite-size charge corrections, 17 runs: 2 to 4 s each on 4 vCPUs, summing to 42 s.", "Our DFT code, DD-RSH-CAM single point of the perfect supercell for the step to the valence-band top (50 atoms, 1 k-point): 17 s on 16 vCPUs (Intel Xeon).", "Our DFT code, DD-RSH-CAM single point with band edges for the step to the valence-band top (5 atoms, 147 k-points): 8 s on 16 vCPUs (Intel Xeon).", "Its runs, timed or not, include those on the perfect crystal, and the semilocal search for the defect's structures."]}}